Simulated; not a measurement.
{"formula": "Na4Pd3IrO8", "space_group": "C2/m", "property": "plasma frequency and Fermi velocity", "method": {"name": "r²SCAN", "program": "The DFT code and BoltzTraP2 26.3.1", "known_error": "In our tests on 28 metals, its plasma frequencies missed the measured ones by 13% in the median and were mostly too high, most of all in the magnets Fe and FeSn, at 1.7 and 2.6 times the measured."}, "notes": ["BoltzTraP2 interpolated the bands from 893 irreducible k-points. The sums over the Fermi surface are at 300 K, without spin–orbit coupling. The plasma frequency is Drude's, unscreened. All electrons are taken to have one mean free path λ, which isn't calculated. Correlations that make electrons heavier are left out.", "These are the figures of the magnetic order that is given, and can change much with that order.", "The remaining notes are on the crystal's structure and ground state.", "The ground state's two gaps alone don't show whether spin–orbit coupling has inverted the bands.", "Without a U, r²SCAN can turn an insulating oxide or halide with moments into a metal.", "The magnetic orders were compared without spin–orbit coupling, which is strong on Ir, and can change which is lowest.", "r²SCAN can give a metal moments that are too large, or that the real one lacks, and can choose the wrong order."], "caution": "Some of these results are doubtful; see the notes after them.", "structure": {"cell": {"a": 11.686, "b": 6.05, "c": 5.98, "beta": 115.54}, "sites": [["Na", "2a", 0, 0, 0], ["Na", "2b", 0, 0.5, 0], ["Na", "4f", 0.25, 0.25, 0.5], ["Pd", "2c", 0, 0, 0.5], ["Pd", "4e", 0.25, 0.25, 0], ["Ir", "2d", 0, 0.5, 0.5], ["O", "4i", 0.1908, 0, 0.7488], ["O", "4i", 0.319, 0, 0.2541], ["O", "8j", 0.0355, 0.2499, 0.3155]], "relaxed_in": "r²SCAN", "starting_structure": "a calculated one from the Alexandria database"}, "values": {"plasma_frequency_eV": 0.25, "rms_fermi_velocity_1e5_m_per_s": 0.79, "resistivity_times_mean_free_path_1e-16_ohm_m2": 705, "lowest_plasma_frequency_eV": 0.12, "highest_plasma_frequency_eV": 0.35, "resistivity_times_mean_free_path_along_best_axis_1e-16_ohm_m2": 386, "resistivity_times_mean_free_path_along_worst_axis_1e-16_ohm_m2": null, "spin_polarisation_of_current_percent": -100}, "ground_state": {"method": "r²SCAN", "program": "dft", "energy_above_hull_meV_per_atom": 58, "magnetic_order": "ferromagnetic", "kind_of_order_is_decided_in_this_method": false}, "notes_on_the_results": {"notes": ["The plasma frequency is 0.35 eV at 24° from [101], 0.24 along b and 0.12 at 14° from [10−1], with a root mean square of 0.25.", "The resistivity times λ is 386 × 10⁻¹⁶ Ω m² at 24° from [101], 853 along b and 2000 at 15° from [10−1], with a harmonic mean of 705. A product of over 999 isn't given as a value, since it is only rough, and the k-mesh's noise can make it far too low.", "The mean plasma frequency is 0.00 eV for the majority spin and 0.25 eV for the minority spin, which add in squares. In these sums the two spins have 0.00 and 0.05 states per eV and atom. With one relaxation time, the current's spin polarisation is 100%, in favour of the minority spin.", "A plasma frequency under 0.2 eV may be mostly the k-mesh's noise.", "In this method it has few carriers, whose number rests on a slight overlap of the bands, so these figures are only rough.", "The remaining notes are on the crystal's structure and ground state.", "The magnetic order is undecided, since the lowest states are too close to rank with confidence."]}, "run_times": {"this_property": ["r²SCAN single point with band energies, 6 runs (16 atoms, 512 k-points, spin-polarised): from 53 s (bands at 121 k-points) to 98 s (bands at 320 k-points) on 16 vCPUs (Intel Xeon), summing to 7.1 min.", "BoltzTraP2, band interpolation and Boltzmann transport, 3 runs (16 atoms, 4 bands): from 4 s (121 irreducible k-points) to 5 s (893 irreducible k-points) on 4 vCPUs (Intel Xeon), summing to 13 s.", "Together these used 1.9 vCPU-hours."]}}